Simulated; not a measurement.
{"formula": "In6WO12", "space_group": "R-3", "property": "point defect", "of": {"defect": "interstitial O"}, "method": {"name": "r²SCAN supercell at one k-point, searched from several starting structures in PBEsol, corrected for its size, and set against HSE06's band edges, with the energies of the states that are stable or nearly so from a larger supercell of 152 atoms", "program": "VASP 6.6.1, with our DFT code for the band edges and the permittivity, and pydefect 0.10.1 for the correction", "known_error": "This sort of defect wasn't checked systematically, but donors' levels deeper than 0.1 eV were 0.4 eV from measured ones on average, and anion vacancies' 0.6 eV; formation energies were 0.5 eV off for Schottky and Frenkel pairs, nearly all in halides, and a like calculation of neutral oxygen vacancies was 0.8 eV off; those tests had no larger supercell."}, "notes": ["Charges from +4 to −2 were calculated, in a supercell of 76 atoms whose images lie 9.5 Å apart. There, at one mean-value k-point, away from Γ, VASP relaxed 54 defect structures with PBEsol, and then, with r²SCAN, the best at each charge that the defect held. A relaxation stops, often at its first step in the second functional, once it is predicted to gain under 4 meV more in the first or 8 meV in the second, and that gain is counted. One that runs out of steps may have up to 50 meV left. The size correction (after Kumagai and Oba) uses a static permittivity of 18 to 45 by axis.", "The remaining notes are on the crystal's structure and ground state.", "The gap in r²SCAN is typically 20 to 30% too narrow, by our tests."], "caution": "Some of these results are doubtful; see the notes after them.", "values": {"host_band_gap_eV": 3.7, "stable_charges": null, "transition_levels": [{"charges": "+3/+2", "above_valence_band_eV": null, "below_conduction_band_eV": null}, {"charges": "+2/+1", "above_valence_band_eV": null, "below_conduction_band_eV": null}, {"charges": "+1/0", "above_valence_band_eV": 1.46, "below_conduction_band_eV": 2.24}, {"charges": "0/-2", "above_valence_band_eV": 2.28, "below_conduction_band_eV": 1.42}], "formation_energy_with_fermi_level_at_valence_band_top_eV": {"+4": 0.42, "+3": -0.27, "+2": null, "+1": 1.22, "0": 2.68, "-1": 5.43, "-2": 7.23}, "formation_energy_with_fermi_level_in_mid_gap_eV": 2.68, "growth_for_these_energies": {"favours_the_defect": "most", "chemical_potentials_from_elements_at_0_K_eV": {"O": -1.1}, "in_equilibrium_with": ["the phases into which the crystal would decompose, in its place", "O₂ gas at 1000 K and 1 bar"]}, "opposite_growth": {"chemical_potentials_from_elements_at_0_K_eV": {"O": -2.36}, "in_equilibrium_with": ["the phases into which the crystal would decompose, in its place", "solid In₂O₃ from the Materials Project", "solid In₂WO₆ (structure by analogy)", "solid W₉O₂₆ (structure by analogy)"], "adds_to_formation_energy_eV": 1.26}, "unpaired_electrons": {"+3": 1, "+2": 0, "+1": 1, "0": 0, "-2": 0}, "capture_of_a_carrier": {"charge_before": -1, "captures": "electron", "zero_phonon_line_eV": 1.89, "relaxation_energy_eV": 1.32, "mean_phonon_energy_meV": 58, "huang_rhys_factor": 22.7, "classical_barrier_to_nonradiative_capture_eV": 0.06, "emission_peak_if_radiative_eV": null, "emission_width_at_300_K_eV": null}}, "structure": {"cell": {"a": 9.517, "c": 8.951}, "sites": [["In", "18f", 0.0331, 0.2492, 0.6442], ["W", "3a", 0, 0, 0], ["O", "18f", 0.0167, 0.1766, 0.8813], ["O", "18f", 0.0193, 0.2186, 0.3945]], "relaxed_in": "r²SCAN", "starting_structure": "a measured one from the Crystallography Open Database"}, "ground_state": {"method": "r²SCAN", "program": "our DFT code", "energy_above_hull_meV_per_atom": 7, "magnetic_order": "none"}, "notes_on_the_results": {"notes": ["Aligned by the mean electrostatic potential, HSE06's valence-band top lies 0.75 eV below r²SCAN's, and its conduction-band bottom 0.24 eV above r²SCAN's, whose gap is 2.71 eV with the supercell's settings. These values leave out spin–orbit coupling, which hardly changes the ground state's gap. Unless it is said below, a deep level stays put while those edges move, so its depth changes by that edge's shift.", "With r²SCAN, VASP also relaxed the states that are stable or nearly so in a larger supercell, of 152 atoms whose images lie 12.5 Å apart, and corrected them likewise. That changed their energies by +0.13 eV at +3, +0.32 eV at +2, +0.04 eV at +1, 0.00 eV at 0, −0.01 eV at −1 and 0.00 eV at −2. The results include those changes, while the structures, the relaxation that follows a capture and any other state's energy are the first cell's. Counting from the valence-band top, the first cell alone gave (+3/+1) at 0.79 eV; (+1/0) at 1.50 eV; (0/−2) at 2.28 eV. Not all of that is settled.", "The level (0/−2) takes more than one electron at once (negative U), and there the charge −1 lies 0.47 eV higher.", "At a charge of −2, it has 1 W at 1.94 Å, 3 In at 2.27 Å and 3 O at 2.35 Å. At a charge of 0, it has 1 O at 1.43 Å. At a charge of +1, with one unpaired electron and 73% of the atoms' spin on two O, it has 1 O at 1.35 Å. At a charge of +3, with one unpaired electron and 64% of the atoms' spin on two O, it has 2 O at 1.38 to 1.42 Å.", "At a charge of +2 it or the atoms near it can rearrange, but the best such structure that was found misses being stable by 0.33 eV where it comes nearest: it has 2 O at 1.46 Å.", "These energies put the crystal 7 meV per atom above its competing phases of other formulas, which is within the functional's error, so it is taken as level with them, which narrows the chemical potentials' range or fixes them. From its element at 0 K, whatever else that would form, it costs 1.10 eV less.", "At a charge of −1 the defect can capture an electron from the conduction-band bottom, which frees 1.89 eV. The atoms then move, by 4.5 amu^½ Å in mass-weighted distance, and give 1.32 eV to phonons, so the emission peaks at 0.57 eV. Of that relaxation, 0.35 eV is the correction for the cell's size, mostly for the ions' polarisation beyond it. The motion and its forces are only those within the cell. By the forces that set off that motion, the phonons' mean energy is 58 meV, and so the Huang–Rhys factor is 23. That makes the band 0.65 eV wide at half its height in the cold, and 0.73 eV at 300 K. The two states' parabolas cross 0.06 eV up, which is the classical barrier to capture without light. Any error in HSE06's gap passes into these energies. This capture is at the level (−1/−2), 1.81 eV above the valence-band top and 1.89 eV below the conduction-band bottom. That isn't among the levels above, since the state at a charge of −1 misses being stable by 0.47 eV where it comes nearest. In that state, with one unpaired electron and 76% of the atoms' spin on two O, it has 1 W at 1.92 Å, 2 O at 2.07 to 2.31 Å and 1 In at 2.30 Å. Stiff modes rule the phonons' mean energy, so the Huang–Rhys factor is a lower bound. By these energies so much of what the capture frees goes to phonons that it would hardly give light, so its peak and width are only for information. In our tests in GaN, this method's emission peaks were 0.15 to 0.9 eV too low.", "The closed shell at a charge of +2 came out unstable beside a stable open one, from whose structure it wasn't started. So a lower form or spin of it may have been missed, and its energy and levels aren't settled.", "These numbers aren't settled, and are only for information. The charges that came out stable are +3, +1, 0 and −2. With the Fermi level at the valence-band top, the formation energy came out at 0.81 eV at a charge of +2. Counted from the valence-band top, the runs put the level (+3/+1) at 0.74 eV.", "O₂ is taken as no richer than at 1000 K and 1 bar, and all else is at 0 K. With the Fermi level less than 0.09 eV above the valence-band top, or less than 0.08 eV below the conduction-band bottom, its energy is below zero, so it would form until it had pushed the Fermi level back.", "At a charge of +4, where it isn't stable, the last carriers may be the band's own, which only so small a cell holds near the defect. Each charge's spin was chosen at a k-point that splits degenerate levels, and in PBEsol unless another came close there, so a higher one may be the true one. Only its likeliest places were calculated, so a lower one may have been missed. Only the nearest neighbours are listed, so longer bonds may be left out. In such a compound of W, HSE06's gap may be too wide as well as too narrow, and the levels' depths err with it. The edges' error also passes into the formation energies of charged states, and of those with a shallow or localised carrier."]}, "run_times": {"this_property": ["Our DFT code, r²SCAN single point (19 atoms, 54 k-points): 5 s on 4 vCPUs (Intel Xeon 6975P-C).", "Our DFT code, HSE06 single point with band energies (19 atoms, 54 k-points, bands at 2 k-points): 58 s on 16 vCPUs (AMD EPYC).", "Our DFT code, r²SCAN single point with band energies (19 atoms, 100 k-points, bands at 4 k-points): 14 s on 4 vCPUs (Intel Xeon Platinum 8488C).", "Our DFT code, r²SCAN DFPT Γ-point phonons, permittivity and Born charges with their ground state (19 atoms, 81 k-points, further k-points of its own for the field's response): 52 s on 16 vCPUs (AMD EPYC).", "pydefect, finite-size charge corrections, 64 runs: 2 to 8 s each on 4 vCPUs, summing to 3.0 min.", "Its runs, timed or not, include those on the perfect crystal, and any on an element, but not those behind its hull of competing phases."]}}